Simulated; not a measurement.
{"formula": "RuSb2", "space_group": "Pnnm", "property": "the elastic constants, and the bulk, shear and Young's moduli, in a hybrid", "method": {"name": "small strains in a hybrid, starting from the crystal as relaxed in r²SCANh", "program": "dft", "run_in": "r²SCANh", "as_run": ["The DFT code strained the relaxed crystal in r²SCANh. Its stresses aren't corrected for its coarse k-mesh, since r²SCAN's gap is so narrow that a strain may close it."], "in_general": "The crystal is strained slightly along each independent direction, in the hybrid that relaxed it and its own magnetic order. Each cell's atoms are relaxed on a coarse k-mesh, and r²SCAN's change of stress on a fine one corrects for that, except in a magnetic or correlated insulator, or where a strain nearly closes r²SCAN's gap. The moduli are Hill's means at 0 K. The DFT code relaxes the crystal and each strained cell's atoms, and gives the stresses. Our own scripts combine them and fit the constants."}, "caution": "Some of these results are doubtful; see the notes after them.", "values": {"bulk_modulus_in_GPa": 132, "shear_modulus_in_GPa": 95, "Young's_modulus_in_GPa": 229}, "structure": {"cell": {"a": 5.953, "b": 6.693, "c": 3.198}, "sites": [["Ru", "2a", 0, 0, 0], ["Sb", "4g", 0.1823, 0.3591, 0]], "relaxed_in": "r²SCANh", "starting_structure": "a measured one from the Crystallography Open Database"}, "notes_on_the_results": {"notes": ["The DFT code strained the relaxed crystal in r²SCANh. Its stresses aren't corrected for its coarse k-mesh, since r²SCAN's gap is so narrow that a strain may close it.", "Elastic constants in GPa (atoms relaxed under strains of about 1%, x along a and y in the plane of a and b): C₁₁ = 266, C₁₂ = 89.2, C₁₃ = 81.8, C₂₂ = 310, C₂₃ = 34.6, C₃₃ = 221, C₄₄ = 58.2, C₅₅ = 109, C₆₆ = 130.", "A polycrystal, by Hill's mean: bulk modulus 132 GPa, shear modulus 94.5 GPa, Young's modulus 229 GPa, Poisson's ratio 0.21."]}, "run_times": {"this_calculation": ["r²SCANh relaxation in a fixed cell for the elastic constants, 7 runs (6 atoms, 72 k-points): from 83 s (4 steps) to 6.1 min (5 steps) on 16 vCPUs, summing to 28 min."]}}